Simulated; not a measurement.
{"formula": "MgAs2O6", "space_group": "P-31m", "property": "electronic permittivity and Born charges", "method": {"name": "HSE06 perturbation theory, with the ions held, on the structure from r²SCAN", "program": "dft", "known_error": "In our tests of HSE06 on 19 crystals without moments, the electronic permittivity was typically 2% from the measured one, and at worst 35% too low."}, "notes": ["The indices and the reflectance, at normal incidence, hold well below the gap and above the vibrations, and the polarisability is by Clausius and Mossotti's relation. A single permittivity is a mean over directions, and the single index and the reflectance follow from the mean electronic permittivity. The principal indices are listed lowest first, and the birefringence is their spread.", "Tensors have x along a and y in the plane of a and b, and a Born tensor is that of the atom at its site's listed position, with a row for each direction of the field.", "The structure's stability wasn't tested in HSE06.", "The remaining notes are on the crystal's structure and ground state.", "The gap in r²SCAN is typically 20 to 30% too narrow, by our tests."], "caution": "The crystal's structure or ground state is in some doubt; see the notes after the results.", "structure": {"cell": {"a": 4.772, "c": 4.546}, "sites": [["Mg", "1a", 0, 0, 0], ["As", "2d", "1/3", "2/3", 0.5], ["O", "6k", 0.3631, 0, 0.2774]], "relaxed_in": "r²SCAN", "starting_structure": "a calculated one, made by putting other elements into a structure from the Materials Project or the Crystallography Open Database and relaxing it with the learned potential PET-OMat"}, "values": {"electronic_permittivity": 3.36, "refractive_index": 1.83, "principal_refractive_indices": [1.699, 1.895, 1.895], "birefringence": 0.196, "reflectance_below_the_gap": 0.086, "electronic_polarisability_Å3_per_formula_unit": 9.41, "electronic_permittivity_tensor": [[3.59, 0, 0], [0, 3.59, 0], [0, 0, 2.89]], "born_charges_e": [{"site": "Mg", "mean": 2.42, "tensor": [[2.27, 0, 0], [0, 2.27, 0], [0, 0, 2.74]]}, {"site": "As", "mean": 4.28, "tensor": [[4.96, 0, 0], [0, 4.96, 0], [0, 0, 2.93]]}, {"site": "O", "mean": -1.83, "tensor": [[-1.63, 0, -0.29], [0, -2.43, 0], [-0.38, 0, -1.43]]}]}, "ground_state": {"method": "r²SCAN", "program": "dft", "energy_above_hull_meV_per_atom": 0, "magnetic_order": "none"}, "notes_on_the_results": {"notes": ["The remaining notes are on the crystal's structure and ground state.", "Learned potentials relaxed some other structures of this formula and put them higher, and DFT didn't calculate them, so one may still be lower."]}, "run_times": {"this_property": ["HSE06 single point (9 atoms, 36 k-points): 7 s on 16 vCPUs (AMD EPYC).", "HSE06 DFPT permittivity and Born charges with their ground state (9 atoms, 36 k-points, further k-points of its own for the field's response): 17 s on 16 vCPUs (AMD EPYC).", "Together these used 6.4 vCPU-minutes."]}}